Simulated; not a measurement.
{"formula": "Bi2Cu2ScO4Se2", "space_group": "I4/mmm", "property": "optical response and colour of a metal", "method": {"name": "r²SCAN+rVV10", "program": "dft", "known_error": "In our tests on 21 metals, its reflectance near 633 nm missed the measured one by 4 percentage points in the median, but by 19 to 28 in copper, TiN and AuAl₂, and in an earlier test by 38 in VN."}, "notes": ["The spectrum is that of independent particles, without local fields or spin–orbit coupling. The free electrons' damping isn't calculated, but taken as 0.1 eV. The transitions between bands are smeared by 0.1 eV, and their lifetimes, which would smooth peaks and dips, are left out.", "A reflectance is a flat surface's at normal incidence, and the colour is that of its mirror reflection in daylight. They and ε are means over polarisations. The film is free-standing and has that mean ε, and the sunlight is AM1.5G. The sphere is far smaller than the wavelength, and a value for a range is a mean over photon energy.", "The lowest plasmon is taken as the first energy at which ε₁ rises through zero with an ε₂ under 2, or under 5 if that zero is sharp. The strongest peak of energy loss can lie far higher.", "The remaining notes are on the crystal's structure and ground state.", "r²SCAN binds monovalent Cu in oxides too weakly against divalent Cu and the metal, by about 0.1 eV for each Cu atom in our test against measurement. So it makes Cu₂O unstable against CuO and Cu, though the real one is stable."], "values": {"unscreened_plasma_energy_of_free_electrons_eV": 1.92, "least_unscreened_plasma_energy_over_polarisations_eV": 0.46, "polarisation_of_plasmon_and_onset": "across c", "lowest_plasmon_eV": 1.18, "interband_onset_eV": null, "width_of_clear_window_above_plasmon_eV": 0.6, "reflectance_percent": {"450 nm": 26, "550 nm": 24, "633 nm": 19, "650 nm": 20}, "permittivity_at_633_nm": {"ε1": 6.4, "ε2": 1.5}, "interband_ε2": {"0.5 eV": 15, "0.75 eV": 9.8, "1 eV": 0.69, "1.25 eV": 0.44, "1.5 eV": 0.74, "2 eV": 1.1, "3 eV": 4.9, "5 eV": 7.3}, "colour_CIELAB": {"L*": 56, "a*": -4, "b*": -5, "C*": 7}, "sunlight_absorbed_by_an_opaque_piece_percent": 70, "daylight_through_a_10_nm_film_percent": 74, "width_of_hyperbolic_range_eV": 0.43, "absorption_of_a_small_sphere_in_water_um2_per_um3": {"400 to 700 nm": 4.7, "700 to 1350 nm": 8.9}, "mean_interband_ε2_from_800_to_2500_nm": 5.4}, "structure": {"cell": {"a": 3.767, "c": 24.535}, "sites": [["Bi", "4e", 0, 0, 0.4014], ["Cu", "4d", 0, 0.5, 0.25], ["Sc", "2a", 0, 0, 0], ["O", "8g", 0, 0.5, 0.0517], ["Se", "4e", 0, 0, 0.1873]], "relaxed_in": "r²SCAN+rVV10", "starting_structure": "a calculated one from the Alexandria database"}, "ground_state": {"method": "r²SCAN+rVV10", "program": "dft", "energy_above_hull_meV_per_atom": 8, "magnetic_order": "none"}, "notes_on_the_results": {"notes": ["The free electrons' plasma energy is 1.92 eV (2.3 across c and 0.5 along c). The plasmon is given for light polarised across c, where the crystal conducts best. That polarisation's ε₁ first rises through zero at 0.51 eV, but with an ε₂ of 28 that is too damped to count as a plasmon. The lowest zero that is sharp, or has little loss, is the plasmon at 1.18 eV. By axis, the lowest plasmons are: 1.18 eV (a zero at 0.51 eV is too damped) across c and none under 8 eV along c.", "Up to 8 eV, the mean ε₂ of the transitions between bands has local peaks of 22 at 0.6 eV, 2.3 at 1.8 eV, 7.5 at 3.7 eV and 9.4 at 6.2 eV. For light polarised across c, the ε₂ of the transitions between bands is already over 1 at 0.3 eV, the lowest energy that is looked at, so no onset is given. But it falls under 1 higher up. Counting only energies below 5 eV, it stays there longest from 0.92 eV, and that stretch ends at 1.78 eV. It stays under 1 from the plasmon up to 1.78 eV, which is a clear window of 0.60 eV.", "At 633 nm, depending on the polarisation, it reflects 18% across c and 21% along c, a contrast of 3 points.", "Between 0.5 and 5 eV, a small sphere of it in water absorbs with its most prominent peak at 1.03 eV, where its cross-section for each volume is 111 μm² per μm³ and ε is −3.5 + 0.67i for the polarisation that absorbs most. The sphere's plasmon needs ε₁ near −3.5 and a small ε₂.", "From 0.72 eV to 1.15 eV the crystal is hyperbolic: ε₁ is negative for one polarisation and positive for another, and in both larger in size than ε₂. The loss matters least at 1.02 eV, where ε is −3.9 + 0.71i across c and 7.8 + 1.4i along c. Its lower end is set by the negative ε₁, and just beyond it ε is −21 + 21i across c. Its upper end is set by the negative ε₁, and just beyond it ε is −0.34 + 0.38i across c.", "The remaining notes are on the crystal's structure and ground state.", "The ground state's Fermi level lies about 0.3 eV below a gap of about 0.9 eV, with 1 hole between them for every 11 atoms."]}, "run_times": {"this_property": ["r²SCAN+rVV10 single point with independent-particle optics (11 atoms, 400 k-points, 100-point k-mesh for the optics, 126 bands, k·p interpolation between the k-points): 75 s on 4 vCPUs (AMD EPYC)."]}}